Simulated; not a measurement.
{"formula": "Cs2Y2USe6", "space_group": "C2/m", "property": "altermagnetism and spin splitting", "method": {"name": "r²SCAN+rVV10", "program": "dft", "known_error": "Its classing of a given order agreed with a second analysis for all 137 antiferromagnets in our tests, so it is as sure as the calculated order and structure."}, "notes": ["These values belong to the calculated collinear order, which may well not be the real one, and another order would have others.", "The values leave out spin–orbit coupling.", "The remaining notes are on the crystal's structure and ground state.", "A partly filled 5f shell has several states in r²SCAN, and a calculation can end in one that is up to 0.1 eV per atom above the lowest, with another gap and another ranking of the magnetic orders.", "The moments on uranium are the spins alone, without the orbital moment, which opposes the spin and is usually as large or larger. The real moments on uranium, and their order, may be quite different, or they may vanish.", "r²SCAN puts the filled 5f levels of uranium too high and the empty ones too low, so the real gap may be much wider than r²SCAN's.", "r²SCAN+rVV10 can choose the wrong magnetic order, or give one to a crystal that really has none."], "caution": "The crystal's structure or ground state is in some doubt; see the notes after the results.", "structure": {"cell": {"a": 7.19, "b": 12.467, "c": 8.833, "beta": 105.95}, "sites": [["Cs", "4g", 0, 0.1677, 0], ["Y", "4h", 0, 0.3332, 0.5], ["U", "2c", 0, 0, 0.5], ["Se", "4i", 0.2685, 0, 0.3154], ["Se", "8j", 0.2279, 0.165, 0.685]], "relaxed_in": "r²SCAN+rVV10", "starting_structure": "a calculated one from the Alexandria database"}, "values": {"is_altermagnet": false, "largest_spin_moment_within_a_sphere_μB": 1.98}, "ground_state": {"method": "r²SCAN+rVV10", "program": "dft", "energy_above_hull_meV_per_atom": 0, "magnetic_order": "antiferromagnetic", "kind_of_order_is_decided_in_this_method": false}, "notes_on_the_results": {"notes": ["In the calculated order, spins are opposed in 2/3 of the U–U pairs at 7.19 Å and in none at 8.83 Å. The real crystal's pattern can be another.", "It isn't an altermagnet, since a translation takes one spin's atoms to the other's, which makes the two spins' bands the same at every k-point. None of the orders that were searched is one.", "The remaining notes are on the crystal's structure and ground state.", "The magnetic order is undecided, since the lowest states are too close to rank with confidence. The spins lie 7.2 Å or more apart and hardly couple, so they would be paramagnetic at all but the lowest temperatures.", "The gap depends on the order: in r²SCAN+rVV10 and on the same k-points, another state, with a net moment of 2.0 μB per formula unit, has a gap that is 0.07 eV narrower."]}}